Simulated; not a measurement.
{"formula": "LaMg2", "space_group": "Fd-3m", "property": "surface energy and work function", "of": {"face": "(1 1 0)", "terminations": ["LaMg, with Mg at 1.55 Å beneath it as cut", "Mg, with LaMg at 1.55 Å beneath it as cut"]}, "method": {"name": "r²SCAN on a slab", "program": "dft", "known_error": "In our r²SCAN tests, work functions were 0.2 eV too low on average and up to 0.7 (37 faces of 16 crystals), and five elements' mean surface energies within 21% of measurement; compounds' are untested."}, "notes": ["The surface stress is rough: in our test on one face of a metal, it went from 0.8 to 1.9 N/m with the mesh and the thickness.", "The cut breaks 25.6 La–Mg (3.65 Å), 11.0 Mg–Mg (3.11 Å) and 3.7 La–La (3.81 Å) bonds per nm², for the two new faces together.", "The slab's two sides differ, so its energy and stress are their means, and any pair of numbers is in the order of the terminations.", "The slab is bare and stoichiometric. A learned potential (PET-OMat) chose its cut and starting positions, from which r²SCAN relaxed it, with its middle held. A reconstruction may have been missed, and no other thickness was tried."], "structure": {"origin_choice": 2, "cell": {"a": 8.793}, "sites": [["La", "8a", 0.125, 0.125, 0.125], ["Mg", "16d", 0.5, 0.5, 0.5]], "relaxed_in": "r²SCAN", "starting_structure": "a measured one from the Crystallography Open Database", "slab": {"atoms": 30, "thickness_A": 15.5, "surface_cell": {"a": 6.22, "b": 8.79, "gamma": 90.0}}}, "values": {"mean_surface_energy_J_per_m2": 0.94, "work_function_eV": [3.1, 3.62], "mean_tensile_surface_stress_averaged_over_directions_N_per_m": 0.3, "outer_atoms_move_out_from_slab_middle_A": [{"Mg": -0.13, "La": -0.27}, {"Mg": -0.1}]}, "ground_state": {"method": "r²SCAN", "program": "dft", "energy_above_hull_meV_per_atom": 0, "magnetic_order": "none"}, "notes_on_the_results": {"notes": ["Another cut of this face gives 0.93 J/m²."]}, "run_times": {"this_property": ["The learned potential PET-OMat, first guess at the structure, which DFT may not use (6 atoms): 8 s on 4 vCPUs (Intel Xeon).", "The learned potential PET-OMat, screening and relaxations of candidate slabs, 4 runs (at most 112 atoms): from 31 s (1 face) to 94 s (7 faces) on 16 vCPUs (AMD EPYC), summing to 3.6 min.", "r²SCAN relaxation in a fixed cell, 7 runs (cell with vacuum): from 21 s (18 atoms, 36 k-points, 4 steps) to 97 s (36 atoms, 24 k-points, 4 steps) on 16 vCPUs (AMD EPYC), summing to 7.2 min.", "r²SCAN single point, 9 runs: from 19 s (18 atoms, 81 k-points, cell with vacuum) to 1.9 min (36 atoms, 54 k-points, cell with vacuum) on 16 vCPUs (AMD EPYC), summing to 9.1 min.", "r²SCAN single point, 3 runs (6 atoms): from 36 s (1,053 k-points) to 48 s (1,323 k-points) on 4 vCPUs (AMD EPYC), summing to 2.0 min.", "Together these used 5.5 vCPU-hours.", "These runs were for 7 cuts of its faces together."]}}